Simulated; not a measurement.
{"formula": "BaTi3Nb4O17", "space_group": "Cmcm", "property": "orbital make-up of the electronic states", "method": {"name": "r²SCAN, with Löwdin's projections of the states", "program": "our DFT code", "known_error": "In our tests on 61 crystals, our DFT code and VASP agreed within 0.05 eV on a centre and 1 point on a share nine times in ten, but another choice of orbitals often changes a share by 10 to 60% of itself, and typically moves a centre by 0.1 eV, or by 0.3 for an early metal's d and 0.7 for a metal's p."}, "notes": ["Our DFT code projects the states on free atoms' orbitals, made orthogonal by Löwdin's method, and our own script averages over energy, so counts and shares are approximate.", "A shell's centre is the mean energy of the middle 80% of its filled states, over all its element's atoms, and its marks are the means around their 10% and 90% points. Its count includes its share of the bonds, so a formally empty shell has one too.", "What a shell has below the lowest energy that is counted, as in the 2s bands of N, O and F, is left out, so its count can be short.", "Energies are from the valence-band top, and states are counted down to −12 eV, or −17 for Ba 5p. A shell may have gaps between its marks, so its centre is a mean and needn't be a level. Weight in a distant band can pull a mark far out, and the centre too.", "The shares of the highest filled and the lowest empty state are means over any states that are degenerate with them. Those within 0.3 eV can differ, since a flatter band nearby can outweigh that state.", "The rest of the states lies in shells that aren't named, such as most elements' outer s, or in no orbital, as between the atoms. Most metals' empty p shells aren't projected on, so their neighbours' counts and shares take in part of that weight.", "The empty d shell of Ba is projected on for the shares, and not for the counts.", "The d shell of Ba is wide enough to take in part of the neighbours' states, so its weight in the filled states can be too high.", "These states are calculated without spin–orbit coupling, which would split Ba 5p.", "The remaining notes are on the crystal's structure and ground state.", "The gap in r²SCAN is typically 20 to 30% too narrow, by our tests."], "structure": {"cell": {"a": 6.643, "b": 8.989, "c": 21.179}, "sites": [["Ba", "4c", 0, 0.476, 0.25], ["Ti", "4a", 0, 0, 0], ["Ti", "8f", 0, 0.3868, 0.5563], ["Nb", "8f", 0, 0.1557, 0.6596], ["Nb", "8f", 0, 0.2355, 0.1052], ["O", "4c", 0, 0.7973, 0.25], ["O", "8f", 0, 0.0482, 0.1633], ["O", "8f", 0, 0.1674, 0.5628], ["O", "8f", 0, 0.3849, 0.6398], ["O", "8f", 0, 0.394, 0.043], ["O", "16h", 0.1949, 0.1115, 0.0506], ["O", "16h", 0.2034, 0.3181, 0.158]], "relaxed_in": "r²SCAN", "starting_structure": "a calculated one from the Open Quantum Materials Database"}, "values": {"filled_shells": {"Ba 5p": {"electrons_per_atom": 5.9, "centre_eV": -10.62, "lower_mark_eV": -10.8, "upper_mark_eV": -9.5}, "Ti 3d": {"electrons_per_atom": 1.9, "centre_eV": -3.24, "lower_mark_eV": -4.8, "upper_mark_eV": -1.4}, "Nb 4d": {"electrons_per_atom": 2.5, "centre_eV": -3.94, "lower_mark_eV": -5.2, "upper_mark_eV": -1.9}, "O 2p": {"electrons_per_atom": 4.9, "centre_eV": -2.51, "lower_mark_eV": -4.7, "upper_mark_eV": -0.8}}, "shares_within_0.3_eV_of_the_valence_band_top_percent": {"O 2p": 97, "Nb 4d": 1, "Ti 3d": 1, "the rest": 1}, "shares_within_0.3_eV_of_the_conduction_band_bottom_percent": {"Ti 3d": 50, "Nb 4d": 41, "O 2p": 8, "the rest": 1}, "shares_of_the_highest_filled_state_percent": {"O 2p": 96, "Ti 3d": 2, "Nb 4d": 1, "the rest": 1}, "shares_of_the_lowest_empty_state_percent": {"Ti 3d": 71, "Nb 4d": 23, "O 2p": 4, "the rest": 1}}, "ground_state": {"method": "r²SCAN", "program": "our DFT code", "energy_above_hull_meV_per_atom": 15, "magnetic_order": "none"}, "notes_on_the_results": {"notes": ["The highest energy at which Ba 5p holds most of the states is −10.47 eV, and the next band begins 4.95 eV above that."]}, "run_times": {"this_property": ["Our DFT code, r²SCAN single point with density of states, 2 runs (50 atoms, 75 k-points, 363-point k-mesh for the density of states): 2.0 to 2.2 min each on 16 vCPUs (AMD EPYC).", "Of these, the runs added for the analysis of the shells (methods run: r²SCAN) used 35 vCPU-minutes.", "Of these, the runs added for the analysis of the band edges (methods run: r²SCAN) used 32 vCPU-minutes.", "A calculation may also rest on runs that weren't added for it."]}}